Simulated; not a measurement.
{"material": "Pm-3m NdCd(100) on Pbcn FeAl₃Si₂(001)", "family": "joints between two conductors", "design": {"substrate": "FeAl3Si2", "film": "NdCd", "fit": 1}, "method": "One abrupt interface between two stoichiometric slabs in vacuum, at 0 K, with the film strained to the substrate. Indices are on the axes of each space group's standard setting. Each crystal was relaxed beforehand in r²SCAN+rVV10 in VASP. The learned potential PET-MAD ranked its faces and endings, and with D3 chose the arrangement, and but for magnetic metals and some other magnets set the film's thinning and inner displacements and each slab's far face, which DFT holds as they are. r²SCAN+rVV10 in our DFT code (PAW, 480 eV, dipole correction) relaxed up to 6 Å on each side of the interface, and the same atoms of each slab alone, for up to three pairs of endings. The values are those of the pair with the highest work of separation less the cost of its two cuts, which is the potential's less what the bare slabs gain in DFT.", "check_against_measurements": {"summary": "The works were compared with published values for 30 pairs. The 6 pairs of solid elements, whose values rest on estimated surface energies, were 0.27 J/m² off (root mean square), but the 24 of a metal on a carbide, nitride or boride, mostly measured as liquid drops and then raised by 28% (the median by which the solid metals' calculated surface energies exceed their liquids' measured surface tensions), were 1.3 J/m² too high on average, and their differences hardly beat predicting none (1.15 against 1.26 J/m²). The work functions of 41 faces, nearly all of elements, were 0.31 eV off, and 0.11 eV too low on average. Works between other compounds, and the distance, are unchecked. About a fifth of the library was added after this comparison: most of its magnets, ordered alloys and semimetals, every crystal of over 24 atoms, and those with Pr, Nd or a noble gas.", "properties": {"work of separation": {"bar": "missed, with an error in a change of 1.18 J/m², against a bar of 0.45 and 1.44 for predicting no change", "least_change_taken_as_resolved": "1.45 J/m²"}, "contact potential": {"bar": "missed, with an error in a change of 0.41 eV, against a bar of 0.30 and 0.82 for predicting no change", "least_change_taken_as_resolved": "0.45 eV"}}}, "warnings": ["The 4f electrons of Nd are held in the core, as for a trivalent atom, by pslibrary's PAW files with an added f projector that was set by agreement with VASP.", "Nothing tests how far the two crystals would react in time, or whether this interface could be grown. Other faces, endings or oxygen contents can give very different values."], "caution": "Some of these results are doubtful; see the notes after them.", "substrate": {"formula": "FeAl3Si2", "space_group": "Pbcn", "lattice_lengths_A": [6.012, 6.014, 9.382], "face": "(001)", "cells_in_the_ending": 1, "outer_planes_before_relaxing": "Al₂, Al₂Si₂ at 1.4 Å, Fe₂ at 2.3 Å", "on_the_relaxed_bare_face": "each element's outermost atom lies at a depth of 0.0 Å for Al, 1.6 Å for Si and 2.5 Å for Fe", "bare_work_function_eV": 4.7}, "film": {"formula": "NdCd", "space_group": "Pm-3m", "lattice_lengths_A": [3.823, 3.823, 3.823], "face": "(100)", "cells_in_the_ending": 1, "outer_planes_before_relaxing": "Nd, Cd at 1.9 Å", "on_the_relaxed_bare_face": "each element's outermost atom lies at a depth of 0.0 Å for Nd and 1.8 Å for Cd", "note": "The lattice lengths are the unstrained crystal's, and the bare levels the strained film's.", "bare_work_function_eV": 2.91}, "fit": "5 cells of NdCd(100) on 2 of FeAl₃Si₂(001), with [02-1] along [110], in 72.3 Å² and 112 atoms; the film is strained by −0.5% and −0.5% in the plane and +1.0% along its normal", "values": {"work_of_separation_J_per_m2": 2.98, "shortest_distance_across_A": 2.83, "contact_potential_eV": -1.79}, "standard_errors": {}, "definitions": {"work_of_separation_J_per_m2": "The energy to part the interface into two relaxed slabs, with the film still strained.", "shortest_distance_across_A": "The shortest distance between an atom of the substrate and one of the film.", "contact_potential_eV": "The film's work function less the substrate's, on the bare faces that join."}, "search": ["the learned potential PET-MAD, with D3's dispersion, relaxed 64 placings of 6 pairs of endings, and has a work of separation of 2.97 J/m² for this one", "FeAl₃Si₂ ends, before relaxing and in one cell of its face, in Al₂, Al₂Si₂ at 1.4 Å, Fe₂ at 2.3 Å", "NdCd ends, before relaxing and in one cell of its face, in Nd, Cd at 1.9 Å", "the potential has no spin, and was given La in place of Nd"], "other_endings": ["in the same DFT with FeAl₃Si₂ ending in Al, Al₂Si₂ at 1.4 Å, Fe₂ at 2.3 Å (the cut goes through a plane of Al₂, and leaves it partly filled, with Al), which ranks 0.38 J/m² behind: contact potential −1.80 eV and work of separation 2.64 J/m², with a bare work function of 4.71 eV for FeAl₃Si₂ and Nd–Al nearest across (its joined cell's furthest atom, of Nd, moved 1.08 Å)", "in the same DFT with FeAl₃Si₂ ending in Al₂Si₂, Fe₂ at 1.1 Å, Al₂Si₂ at 2.0 Å, which ranks 0.57 J/m² behind: contact potential −1.40 eV and work of separation 2.42 J/m², with a bare work function of 4.31 eV for FeAl₃Si₂ and Nd–Si nearest across (its joined cell's furthest atom, of Nd, moved 0.60 Å)"], "bonding": "shortest distance across 2.83 Å (Cd–Al, the film's atom first); contacts within 1.17 times their covalent radii and 0.7 Å of both atoms' shortest: Cd–Al 1.4 per nm² at 2.83 Å, Nd–Al 27.7 per nm² at 3.05–3.70 Å, Nd–Si 5.5 per nm² at 3.12–3.22 Å", "structure": {"cell_A": [[6.012, 6.014, 0.0], [-6.012, 6.014, 0.0], [0.0, 0.0, 43.2]], "symbols": "Al Al Si Si Fe Fe Si Si Al Al Al Al Al Al Si Si Fe Fe Si Si Al Al Al Al Al Al Si Si Fe Fe Si Si Al Al Al Al Al Al Si Si Fe Fe Si Si Al Al Al Al Al Al Si Si Fe Fe Si Si Al Al Al Al Al Al Si Si Fe Fe Si Si Al Al Al Al Cd Nd Cd Nd Cd Nd Cd Nd Cd Nd Cd Nd Cd Nd Cd Nd Cd Nd Cd Nd Cd Nd Cd Nd Cd Nd Cd Nd Cd Nd Cd Nd Cd Nd Cd Nd Cd Nd Cd Nd", "substrate_atoms": 72, "positions_from_the_learned_potential_A": [[3.9, 5.25, 7.2], [-0.9, 8.25, 7.19], [-3.94, 7.06, 7.46], [0.93, 4.06, 7.47], [0.03, 0.11, 8.24], [2.98, 3.11, 8.24], [-1.01, 10.07, 9.12], [-2.0, 7.07, 9.13], [0.8, 2.22, 9.32], [2.21, 5.23, 9.32], [-0.0, 12.01, 10.56], [-3.01, 9.01, 10.56], [-0.84, 9.82, 11.84], [-2.16, 6.82, 11.84], [0.98, 1.97, 12.01], [2.02, 4.98, 12.01], [0.0, 5.94, 12.9], [-3.01, 8.95, 12.9], [3.99, 4.98, 13.8], [-0.98, 7.99, 13.8], [-3.85, 6.82, 13.97], [0.84, 3.81, 13.97], [-2.98, 9.02, 15.24], [5.99, 6.02, 15.25], [3.82, 5.22, 16.56], [-0.82, 8.23, 16.55], [-3.99, 7.05, 16.66], [1.0, 4.05, 16.66], [-0.04, 0.1, 17.58], [3.04, 3.1, 17.55], [-0.93, 10.07, 18.5], [-2.06, 7.09, 18.52], [0.97, 2.19, 18.64], [2.02, 5.18, 18.69], [-0.16, 0.17, 20.04], [3.11, 3.11, 20.0], [-2.11, 5.25, 7.2], [-0.9, 2.24, 7.19], [2.07, 7.06, 7.46], [0.93, 10.07, 7.47], [0.03, 6.12, 8.24], [-3.03, 3.11, 8.24], [-1.01, 4.06, 9.12], [4.01, 7.07, 9.13], [0.8, 8.23, 9.32], [-3.8, 5.23, 9.32], [-0.0, 6.0, 10.56], [3.0, 9.01, 10.56], [-0.84, 3.81, 11.84], [3.85, 6.82, 11.84], [0.98, 7.99, 12.01], [-3.99, 4.98, 12.01], [0.0, 11.96, 12.9], [3.01, 8.95, 12.9], [-2.02, 4.98, 13.8], [-0.98, 1.97, 13.8], [2.16, 6.82, 13.97], [0.84, 9.82, 13.97], [-2.99, 3.01, 15.24], [-0.02, 6.02, 15.24], [-2.18, 5.23, 16.54], [-0.82, 2.23, 16.55], [2.01, 7.06, 16.67], [0.99, 10.06, 16.67], [-0.03, 6.12, 17.56], [-2.97, 3.12, 17.55], [-0.9, 4.12, 18.51], [3.9, 7.09, 18.49], [1.01, 8.22, 18.69], [-3.99, 5.21, 18.64], [-0.1, 6.21, 20.03], [-2.79, 3.22, 20.0], [-0.0, 6.33, 36.01], [-1.21, 8.73, 34.08], [-0.0, 6.34, 32.04], [-1.21, 8.74, 30.0], [-0.01, 6.33, 28.07], [-0.98, 8.76, 25.96], [-0.07, 6.31, 23.72], [-0.21, 9.23, 21.51], [3.61, 5.12, 36.01], [2.4, 7.53, 34.08], [3.61, 5.13, 32.04], [2.4, 7.54, 30.0], [3.6, 5.13, 28.07], [2.42, 7.28, 25.93], [3.38, 4.71, 24.02], [2.84, 6.58, 21.5], [-1.2, 2.72, 36.01], [-2.41, 5.12, 34.08], [-1.2, 2.73, 32.04], [-2.41, 5.13, 30.0], [-1.21, 2.73, 28.07], [-2.44, 5.34, 25.96], [-1.64, 2.98, 23.97], [-2.94, 6.03, 21.49], [-3.61, 7.53, 36.01], [1.2, 3.92, 34.08], [-3.61, 7.54, 32.04], [1.2, 3.93, 30.0], [-3.61, 7.54, 28.07], [0.95, 3.88, 25.92], [-3.34, 7.91, 24.01], [0.33, 3.4, 21.5], [1.2, 9.93, 36.01], [-0.0, 0.31, 34.08], [1.2, 9.94, 32.04], [-0.01, 0.32, 30.0], [1.2, 9.94, 28.07], [-0.01, 0.35, 26.11], [1.57, 9.73, 24.07], [-0.02, 0.32, 23.1]], "relaxed_positions_A": [[3.9, 5.25, 7.2], [-0.9, 8.25, 7.19], [-3.94, 7.06, 7.46], [0.93, 4.06, 7.47], [0.03, 0.11, 8.24], [2.98, 3.11, 8.24], [-1.01, 10.07, 9.12], [-2.0, 7.07, 9.13], [0.8, 2.22, 9.32], [2.21, 5.23, 9.32], [-0.0, 12.01, 10.56], [-3.01, 9.01, 10.56], [-0.84, 9.82, 11.84], [-2.16, 6.82, 11.84], [0.98, 1.97, 12.01], [2.02, 4.98, 12.01], [0.0, 5.94, 12.9], [-3.01, 8.95, 12.9], [3.99, 4.98, 13.8], [-0.98, 7.99, 13.8], [-3.85, 6.82, 13.97], [0.84, 3.81, 13.97], [-2.99, 9.03, 15.24], [6.0, 6.03, 15.26], [3.84, 5.22, 16.57], [-0.84, 8.24, 16.58], [-4.0, 7.06, 16.67], [0.99, 4.05, 16.66], [-0.05, 0.11, 17.59], [3.03, 3.1, 17.54], [-0.93, 10.1, 18.52], [-2.12, 7.07, 18.49], [0.98, 2.21, 18.67], [1.97, 5.17, 18.67], [-0.15, 0.19, 20.06], [3.16, 3.14, 19.99], [-2.11, 5.25, 7.2], [-0.9, 2.24, 7.19], [2.07, 7.06, 7.46], [0.93, 10.07, 7.47], [0.03, 6.12, 8.24], [-3.03, 3.11, 8.24], [-1.01, 4.06, 9.12], [4.01, 7.07, 9.13], [0.8, 8.23, 9.32], [-3.8, 5.23, 9.32], [-0.0, 6.0, 10.56], [3.0, 9.01, 10.56], [-0.84, 3.81, 11.84], [3.85, 6.82, 11.84], [0.98, 7.99, 12.01], [-3.99, 4.98, 12.01], [0.0, 11.96, 12.9], [3.01, 8.95, 12.9], [-2.02, 4.98, 13.8], [-0.98, 1.97, 13.8], [2.16, 6.82, 13.97], [0.84, 9.82, 13.97], [-2.99, 3.01, 15.26], [-0.02, 6.02, 15.25], [-2.16, 5.21, 16.58], [-0.85, 2.23, 16.6], [2.01, 7.06, 16.7], [0.99, 10.07, 16.69], [-0.04, 6.12, 17.56], [-2.97, 3.11, 17.58], [-0.88, 4.11, 18.55], [3.87, 7.06, 18.5], [0.99, 8.24, 18.68], [-4.01, 5.19, 18.67], [-0.15, 6.29, 20.06], [-2.83, 3.22, 20.06], [0.12, 6.25, 35.64], [-1.08, 8.65, 33.71], [0.12, 6.26, 31.67], [-1.09, 8.66, 29.63], [0.12, 6.26, 27.7], [-1.02, 8.57, 25.92], [-0.11, 6.4, 23.46], [-0.1, 9.31, 21.43], [3.73, 5.05, 35.64], [2.52, 7.45, 33.71], [3.73, 5.06, 31.67], [2.52, 7.46, 29.63], [3.72, 5.05, 27.7], [2.54, 7.4, 25.57], [3.72, 4.59, 23.96], [2.85, 6.33, 21.38], [-1.08, 2.64, 35.64], [-2.29, 5.05, 33.71], [-1.08, 2.65, 31.67], [-2.29, 5.05, 29.63], [-1.09, 2.65, 27.7], [-2.24, 5.06, 25.61], [-2.53, 3.22, 22.87], [-3.06, 6.23, 21.39], [-3.49, 7.45, 35.64], [1.32, 3.84, 33.71], [-3.49, 7.46, 31.67], [1.32, 3.85, 29.63], [-3.49, 7.46, 27.7], [1.13, 3.95, 25.69], [-3.37, 7.83, 24.02], [0.4, 3.57, 21.46], [1.32, 9.86, 35.64], [0.12, 0.24, 33.71], [1.32, 9.87, 31.67], [0.12, 0.24, 29.63], [1.32, 9.87, 27.7], [0.14, 0.25, 26.09], [1.16, 10.08, 24.16], [-0.32, 0.82, 23.05]], "largest_force_eV_per_A": 0.073}, "notes_on_the_results": {"warnings": ["The joined cell has rearranged, moving an atom of Cd in NdCd by 1.8 Å, and another search could end elsewhere."]}, "run_times": ["structure search with the learned potential PET-MAD and D3 (112 atoms): 413 s on 16 vCPUs (AMD EPYC).", "r²SCAN+rVV10 relaxation of a slab in our DFT code, 7 runs (40 to 112 atoms): 44 to 419 s each on 16 vCPUs (AMD EPYC, Intel Xeon).", "r²SCAN+rVV10 single point of a slab in our DFT code, 7 runs (40 to 112 atoms): 22 to 302 s each on 16 vCPUs (AMD EPYC, Intel Xeon)."]}